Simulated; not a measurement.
{"material": "amorphous SiO₂/largely crystalline HfO₂ with an oxide layer of 75% Ti and 25% Ta", "family": "dipole layers between amorphous silica and largely crystalline hafnia", "design": {"dopant": "Ti", "codopant": "Ta", "share": 25}, "added_cations_1e14_per_cm2": {"Ta": 1.81, "Ti": 5.44}, "method": "Learned potentials made this structure. NEP89 quenched the two films, and PET-MAD relaxed them, and then, with every mass set to 25 u, melted the middle of the stack at 5000 K, held it at 3200 K for 4.5 ps, cooled it to 1400 K in 9 ps and then to 100 K, and relaxed it. r²SCAN at 500 eV (PAW, Γ point, dipole correction) then relaxed it for up to 12 steps, towards 0.12 eV/Å. Atoms tagged 0 stayed where the potentials put them, and those tagged 2 moved as one body. The undoped stacks' and crystalline oxides' values were calculated beforehand in the DFT code, with the same PAW files. A threshold shift is the vacuum step of a blank, which is the same stack with a layer of HfO₂, less this stack's.", "check_against_measurements": "This method missed its check: for six elements, differences between mean shifts were 0.32 V off, where 0.25 was allowed and predicting no change gives 0.44. That supports a large change's direction, and not its size. The other quantities are unchecked. Measured with Ti alone, in other stacks: about +0.25 V for 1 nm of its oxide (Maeng et al., Applied Physics Letters 96, 082905, 2010).", "limits": "There is no silicon channel, gate metal or fixed charge, and the layer was put at the interface by hand. The potentials have no explicit long-range electrostatics. PET-MAD's energies favour large dipoles more than r²SCAN's do, so it probably exaggerates differences between layers. The slab's free faces can set its gap. The melt's height is fixed by an assumed volume for each oxide, which the added thickness mostly repeats.", "note": "This is one small glass. Its step scatters from glass to glass by 0.6 to 1.2 V, depending on the layer, so only the mean of many is a prediction. A state's shares are as the DFT code divides it among the atoms, and another division would give other shares.", "zero_of_the_shifts": "The blank only adds HfO₂ to HfO₂, which should shift nothing, yet its vacuum step lies 0.26 ± 0.05 V from that of the stack with no layer, for an unknown cause. So the zero of these shifts is unsure by about that much, and those from the blank were mostly more negative than the measured ones.", "threshold_shift_of_all_cells_V": {"mean": -0.002, "standard_error": 0.066, "cells": 128, "mean_from_the_stack_with_no_layer": 0.263}, "r2SCAN": {"vacuum_step_hafnia_less_silica_eV": -1.412, "slab_gap_eV": 3.434, "highest_filled_state_shares": {"Si": 0.0, "O": 0.94, "Hf": 0.04, "Ti": 0.01, "Ta": 0.0}, "lowest_empty_state_shares": {"Si": 0.01, "O": 0.2, "Hf": 0.01, "Ti": 0.76, "Ta": 0.03}, "threshold_shift_V": 0.039, "largest_force_left_eV_per_angstrom": 0.104, "dopants": {"Ta": {"effective_coordination_number": 4.49, "oxygen_bond_angstrom": 1.896, "share_of_its_oxygens_on_Si": 0.33, "share_of_its_oxygens_on_Hf": 0.11}, "Ti": {"effective_coordination_number": 4.36, "oxygen_bond_angstrom": 1.87, "share_of_its_oxygens_on_Si": 0.35, "share_of_its_oxygens_on_Hf": 0.42}}, "Si_O_Si_bridges": 42, "oxygens_on_one_Si": 12, "O_O_bonds": 0}, "structure_from_the_learned_potentials": {"cell_angstrom": [10.5, 10.5, 29.0], "elements": "Si Si Si O Si O Si O O O O Si Si Si Si O O Si O Si Si O O Si O Si O O Si O O Si O Si O Si Si O Si Si Si O O O O O O O O Si O O O O Si O O O O O O O O O O O O O O O O O O Hf Hf O O O O O O O O O Hf O O O O O O O O Hf O O O Hf O Hf O O Hf O Hf Hf Hf O O O Hf O O Hf Hf O O Hf O O Hf Hf O O O Hf Hf O O Hf Hf O Hf O O O O Hf Hf O O Hf O O O O O Ti O O O Ti O O Ti O O Ti Ti O O Ta O O O O Ti O Ta", "tags": "1011110001110111010111011010011010000100011100000101010010010000010101112111121121112221222121112212112211222222221122221121211112112121121212211111111111111111111111111", "positions_angstrom": [[1.917, 10.01, 10.421], [4.583, 10.281, 6.093], [4.395, 6.16, 10.365], [0.904, 9.132, 9.458], [7.501, 0.655, 12.395], [8.173, 3.776, 10.084], [7.96, 3.932, 8.478], [3.571, 0.845, 5.335], [2.392, 4.998, 7.597], [4.152, 3.9, 17.74], [5.71, 6.85, 9.671], [8.732, 8.452, 11.861], [2.43, 1.911, 5.852], [1.299, 2.281, 11.361], [4.017, 3.274, 10.121], [3.038, 0.442, 9.681], [4.439, 0.126, 7.696], [0.73, 2.32, 14.379], [9.932, 1.533, 7.351], [8.981, 2.519, 10.725], [9.002, 4.453, 15.186], [4.351, 5.826, 11.95], [4.771, 2.489, 8.874], [4.845, 1.622, 12.572], [4.452, 4.705, 9.688], [3.667, 1.329, 8.497], [3.043, 6.734, 9.728], [2.744, 3.464, 5.424], [8.448, 7.494, 6.65], [9.462, 8.26, 15.71], [1.524, 2.536, 12.947], [3.612, 7.319, 6.38], [0.04, 0.816, 14.466], [7.721, 10.218, 5.911], [0.664, 5.128, 5.731], [2.115, 6.365, 8.428], [6.062, 6.389, 8.118], [10.205, 3.593, 14.497], [2.249, 4.91, 5.972], [8.604, 1.15, 8.205], [9.87, 1.815, 5.747], [2.439, 2.948, 10.36], [2.71, 9.116, 11.492], [9.396, 7.86, 10.532], [9.361, 3.34, 5.41], [0.924, 1.578, 5.282], [7.606, 2.42, 8.02], [9.434, 7.773, 7.928], [8.337, 8.736, 5.609], [10.365, 7.866, 9.248], [4.711, 6.505, 7.258], [4.516, 2.992, 11.67], [7.852, 10.403, 7.524], [7.345, 0.567, 14.009], [9.651, 4.77, 6.153], [9.295, 4.494, 7.726], [0.659, 6.459, 9.1], [6.132, 10.405, 5.566], [3.072, 6.178, 5.324], [9.724, 8.721, 13.076], [4.128, 8.732, 5.794], [7.008, 7.414, 7.343], [8.808, 6.131, 5.819], [6.715, 4.896, 8.108], [2.352, 7.602, 7.39], [1.7, 5.29, 16.555], [8.712, 0.802, 5.168], [3.679, 0.642, 12.976], [2.51, 1.845, 7.479], [8.969, 1.18, 9.769], [8.04, 9.886, 11.598], [10.466, 3.068, 10.93], [8.716, 1.726, 23.759], [3.304, 7.063, 19.605], [8.51, 10.425, 19.73], [7.743, 7.612, 17.919], [1.047, 0.695, 11.149], [8.686, 3.477, 21.804], [7.872, 3.288, 15.408], [1.753, 3.298, 18.087], [1.032, 8.712, 23.832], [4.606, 8.771, 20.183], [7.352, 5.381, 19.59], [4.934, 6.993, 18.326], [4.841, 5.214, 22.289], [8.72, 8.718, 23.768], [8.684, 10.465, 21.812], [3.442, 4.411, 14.618], [5.961, 3.468, 21.992], [3.471, 1.719, 23.771], [8.689, 6.976, 21.803], [6.728, 5.71, 16.586], [0.716, 6.97, 22.003], [3.149, 3.61, 19.635], [10.349, 7.002, 18.339], [9.813, 5.154, 20.078], [3.472, 8.709, 23.759], [7.43, 6.967, 23.385], [2.051, 1.776, 20.079], [10.096, 5.222, 22.29], [2.031, 0.202, 18.114], [2.643, 7.977, 17.762], [7.425, 3.472, 23.385], [3.437, 6.948, 21.811], [8.686, 7.003, 19.668], [3.23, 0.0, 19.756], [10.096, 8.717, 22.302], [3.431, 10.471, 21.814], [3.432, 3.458, 21.805], [3.47, 5.205, 23.765], [10.097, 1.72, 22.297], [1.03, 1.72, 23.827], [1.027, 5.22, 23.823], [7.428, 10.469, 23.393], [6.059, 8.676, 18.623], [1.689, 8.768, 13.87], [0.709, 3.47, 22.006], [2.181, 10.466, 23.402], [6.281, 8.715, 23.816], [0.71, 10.467, 22.019], [8.335, 3.485, 19.692], [5.843, 5.132, 18.192], [6.275, 5.218, 23.814], [7.12, 10.378, 18.183], [8.717, 5.226, 23.755], [0.389, 5.014, 18.124], [5.955, 1.508, 18.422], [7.359, 1.639, 19.965], [4.563, 1.759, 19.924], [2.18, 6.962, 23.395], [0.695, 8.828, 18.385], [2.022, 8.778, 19.975], [4.84, 1.719, 22.294], [9.863, 8.761, 20.13], [6.278, 1.725, 23.818], [9.839, 1.655, 20.23], [7.324, 8.672, 20.144], [4.848, 8.713, 22.292], [0.597, 1.683, 18.662], [5.956, 10.469, 22.008], [2.065, 5.421, 19.453], [2.18, 3.466, 23.393], [5.962, 6.964, 21.994], [4.541, 5.135, 20.117], [5.777, 1.556, 16.401], [9.947, 0.001, 18.238], [6.804, 3.317, 18.272], [3.037, 9.514, 16.782], [5.39, 2.592, 13.796], [6.884, 7.954, 15.147], [8.349, 2.018, 12.121], [2.717, 3.913, 16.337], [7.531, 7.424, 12.248], [4.516, 10.173, 18.072], [8.161, 6.864, 16.141], [8.42, 5.791, 14.46], [1.788, 2.448, 15.603], [4.546, 4.444, 13.278], [3.335, 9.298, 13.263], [6.01, 0.874, 11.775], [1.178, 9.393, 16.316], [0.102, 9.356, 14.679], [4.853, 8.191, 13.18], [5.885, 5.337, 13.986], [9.743, 3.243, 18.254], [9.426, 5.238, 16.586], [6.718, 1.994, 15.027], [3.758, 9.51, 15.21], [6.315, 7.146, 13.632]]}, "structure_after_r2SCAN": {"cell_angstrom": [10.5, 10.5, 29.0], "elements": "Si Si Si O Si O Si O O O O Si Si Si Si O O Si O Si Si O O Si O Si O O Si O O Si O Si O Si Si O Si Si Si O O O O O O O O Si O O O O Si O O O O O O O O O O O O O O O O O O Hf Hf O O O O O O O O O Hf O O O O O O O O Hf O O O Hf O Hf O O Hf O Hf Hf Hf O O O Hf O O Hf Hf O O Hf O O Hf Hf O O O Hf Hf O O Hf Hf O Hf O O O O Hf Hf O O Hf O O O O O Ti O O O Ti O O Ti O O Ti Ti O O Ta O O O O Ti O Ta", "tags": "1011110001110111010111011010011010000100011100000101010010010000010101112111121121112221222121112212112211222222221122221121211112112121121212211111111111111111111111111", "positions_angstrom": [[2.017, 10.005, 10.486], [4.583, 10.281, 6.093], [4.4, 6.175, 10.365], [1.008, 9.149, 9.486], [7.656, 0.769, 12.501], [8.238, 3.804, 10.072], [7.96, 3.932, 8.478], [3.571, 0.845, 5.335], [2.392, 4.998, 7.597], [4.514, 4.167, 17.792], [5.714, 6.863, 9.666], [8.996, 8.61, 11.927], [2.43, 1.911, 5.852], [1.397, 2.298, 11.403], [4.086, 3.275, 10.141], [3.086, 0.449, 9.702], [4.439, 0.126, 7.696], [0.984, 2.517, 14.428], [9.932, 1.533, 7.351], [9.057, 2.557, 10.711], [9.239, 4.682, 15.201], [4.306, 5.855, 11.949], [4.771, 2.489, 8.874], [4.962, 1.661, 12.626], [4.492, 4.713, 9.704], [3.667, 1.329, 8.497], [3.047, 6.726, 9.717], [2.744, 3.464, 5.424], [8.448, 7.494, 6.65], [9.81, 8.479, 15.734], [1.701, 2.682, 12.954], [3.612, 7.319, 6.38], [0.347, 0.99, 14.523], [7.721, 10.218, 5.911], [0.664, 5.128, 5.731], [2.115, 6.365, 8.428], [6.062, 6.389, 8.118], [10.438, 3.777, 14.552], [2.249, 4.91, 5.972], [8.604, 1.15, 8.205], [9.87, 1.815, 5.747], [2.52, 2.948, 10.389], [2.877, 9.124, 11.534], [9.498, 7.988, 10.544], [9.361, 3.34, 5.41], [0.924, 1.578, 5.282], [7.606, 2.42, 8.02], [9.434, 7.773, 7.928], [8.337, 8.736, 5.609], [10.415, 7.917, 9.231], [4.711, 6.505, 7.258], [4.65, 2.998, 11.67], [7.852, 10.403, 7.524], [7.568, 0.751, 14.121], [9.651, 4.77, 6.153], [9.295, 4.494, 7.726], [0.661, 6.483, 9.097], [6.132, 10.405, 5.566], [3.072, 6.178, 5.324], [10.085, 8.889, 13.064], [4.128, 8.732, 5.794], [7.008, 7.414, 7.343], [8.808, 6.131, 5.819], [6.715, 4.896, 8.108], [2.352, 7.602, 7.39], [2.046, 5.542, 16.56], [8.712, 0.802, 5.168], [3.8, 0.661, 12.997], [2.51, 1.845, 7.479], [9.004, 1.212, 9.765], [8.268, 10.028, 11.728], [10.558, 3.052, 10.93], [9.117, 2.024, 23.798], [3.686, 7.352, 19.646], [8.888, 10.715, 19.773], [8.098, 7.865, 17.96], [1.172, 0.695, 11.26], [9.086, 3.775, 21.843], [8.075, 3.55, 15.395], [2.117, 3.584, 18.132], [1.432, 9.01, 23.871], [4.999, 9.072, 20.223], [7.737, 5.666, 19.619], [5.32, 7.276, 18.384], [5.241, 5.512, 22.327], [9.12, 9.017, 23.807], [9.084, 10.764, 21.851], [3.793, 4.657, 14.697], [6.361, 3.766, 22.031], [3.871, 2.017, 23.81], [9.089, 7.274, 21.842], [7.013, 5.966, 16.596], [1.116, 7.269, 22.042], [3.518, 3.902, 19.674], [10.702, 7.282, 18.343], [10.203, 5.449, 20.11], [3.872, 9.008, 23.798], [7.83, 7.266, 23.424], [2.431, 2.059, 20.116], [10.497, 5.521, 22.329], [2.397, 0.473, 18.155], [3.0, 8.238, 17.811], [7.825, 3.77, 23.424], [3.837, 7.246, 21.85], [9.066, 7.284, 19.715], [3.608, 0.284, 19.79], [10.497, 9.016, 22.34], [3.831, 10.769, 21.853], [3.832, 3.757, 21.844], [3.87, 5.504, 23.804], [10.497, 2.018, 22.336], [1.43, 2.018, 23.866], [1.427, 5.518, 23.862], [7.828, 10.768, 23.432], [6.424, 8.968, 18.67], [2.022, 8.774, 13.979], [1.109, 3.768, 22.045], [2.581, 10.764, 23.441], [6.681, 9.014, 23.855], [1.11, 10.765, 22.058], [8.723, 3.768, 19.735], [6.198, 5.395, 18.246], [6.676, 5.517, 23.853], [7.489, 10.666, 18.232], [9.117, 5.525, 23.794], [0.748, 5.299, 18.132], [6.334, 1.803, 18.472], [7.74, 1.926, 20.011], [4.948, 2.039, 19.963], [2.58, 7.26, 23.434], [1.07, 9.104, 18.429], [2.409, 9.064, 20.024], [5.24, 2.018, 22.333], [10.254, 9.04, 20.164], [6.678, 2.023, 23.856], [10.223, 1.96, 20.266], [7.715, 8.954, 20.175], [5.248, 9.012, 22.331], [0.98, 1.964, 18.7], [6.356, 10.767, 22.047], [2.442, 5.717, 19.466], [2.581, 3.764, 23.432], [6.362, 7.262, 22.033], [4.918, 5.418, 20.155], [6.045, 1.849, 16.465], [10.32, 0.281, 18.292], [7.194, 3.6, 18.317], [3.394, 9.761, 16.8], [5.491, 2.65, 13.834], [7.222, 8.15, 15.219], [8.428, 2.149, 12.138], [3.053, 4.152, 16.367], [7.81, 7.578, 12.343], [4.875, 10.432, 18.1], [8.473, 7.12, 16.231], [8.638, 6.024, 14.475], [2.074, 2.707, 15.622], [4.734, 4.548, 13.232], [3.621, 9.277, 13.284], [6.149, 0.874, 11.9], [1.523, 9.651, 16.352], [0.449, 9.525, 14.696], [5.14, 8.108, 13.306], [6.226, 5.32, 13.724], [10.114, 3.532, 18.282], [9.728, 5.485, 16.577], [6.922, 2.234, 15.035], [4.094, 9.68, 15.224], [6.706, 7.171, 13.759]]}, "run_times": ["melt and quench of 2 cells with the learned potential PET-MAD, 64 runs (169 atoms): 2,321 to 8,262 s each on 4 vCPUs (AMD EPYC, Intel Xeon).", "r²SCAN relaxation, 128 runs (169 atoms): 108 to 1,834 s each on 16 vCPUs (AMD EPYC, Intel Xeon).", "HSE06 single point, 4 runs (169 atoms): 456 to 996 s each on 16 vCPUs (AMD EPYC, Intel Xeon)."]}